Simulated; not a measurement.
{"material": "amorphous Sb₂₇Te₅₀Se₂₃", "family": "selector and phase-change alloys", "design": {"base": "Te", "second": "Sb", "second_percent": 27, "third": "Se", "third_percent": 23, "fourth": null, "fourth_percent": 0}, "nominal_atomic_percent": {"Sb": 27.0, "Se": 23.0, "Te": 50.0}, "method": "One cell of this glass, which learned potentials quenched from the melt and DFT then relaxed. One cell's values scatter about the glass's. The melts were cooled under a load, which was chosen to bring six trial glasses near their measured densities. So fast a quench leaves more disorder than a real glass has, and the composition may really crystallise or unmix. VASP then calculated the cells in r²SCAN+rVV10 at one k-point, without spin. A cell counts as relaxed if no force is over 0.15 eV/Å. A learned potential proposes how the ions follow a strain or a field, and directions in which it slides are pinned. That can leave one cell's modulus a fifth too high. The moduli are Voigt's averages, an upper bound. Neighbours are counted within 0.4 Å of the sum of their covalent radii but not across four-membered rings, and their means are over the atoms. The mean bond length averages each kind of bond's median. The formation energy is from the elements' crystals and molecules, whose runs had their own cutoff and k-meshes, with no correction. The electrons' responses are plain r²SCAN's. The spectrum is of independent electrons on a finer mesh, with the empty bands raised by HSE06's shift. Tauc's line is fitted where α is 100,000 to 400,000 per cm. The index is at 1550 nm, from that spectrum alone. The index leaves out the defects' absorption, below the Tauc gap or under 0.25 eV in r²SCAN. A nearly gapless cell's index can be a fifth from the others'.", "check_against_measurements": {"summary": "Against measurements on chalcogenide films and glasses, this method's mean error, and its root-mean-square error in a change, were: density 3% low and 4% (32 cases, and 1 with no value); Young's modulus 14% low and 20% (32 cases); index 7% high and 11% (18 cases); dielectric constant κ 4% high and 24% (8 cases, and 2 with no value); Tauc gap 22% low and 29% (27 cases). Over amorphous materials of all sorts, they were 1% high and 2% for 50 bond lengths, and 1% high and 13% for 53 coordination numbers. Between like materials the Tauc gap did no better than predicting no change. There were too few cases to judge dielectric constant κ. No formation energy or thermal conductivity was compared.", "properties": {"density": {"bar": "met", "least_change_taken_as_resolved": "10%"}, "Young's modulus": {"bar": "missed, with an error in a change of 20%, against a bar of 13% and 44% for predicting no change", "least_change_taken_as_resolved": "22%"}, "refractive index": {"bar": "missed, with an error in a change of 11%, against a bar of 3.5% and 22% for predicting no change", "least_change_taken_as_resolved": "13%"}, "mean bond length": {"bar": "missed, with an error in a change of 2.7% among films, against a bar of 2% and 22% for predicting no change", "least_change_taken_as_resolved": "4%"}, "mean coordination number": {"bar": "missed, with an error in a change of 13% (15% among films), against a bar of 10% and 69% for predicting no change", "least_change_taken_as_resolved": "17%"}}, "failed": {"Tauc gap, between like materials": "an error in a change of 29%, against a bar of 9% and 24% for predicting no change"}}, "atoms_in_the_cell": {"Sb": 28, "Se": 23, "Te": 51}, "density_g_per_cm3": 5.635, "youngs_modulus_gpa": 18.486, "mean_coordination": 2.51, "mean_bond_length_angstrom": 2.807, "formation_energy_ev_per_atom": -0.046, "refractive_index": 4.344, "tauc_gap_ev": 0.804, "bulk_modulus_gpa": 16.768, "shear_modulus_gpa": 7.022, "hse06_gap_between_levels_at_gamma_ev": 1.085, "failures": ["It gave no response to a field. The electrons didn't reach self-consistency."], "structure_from_the_learned_potential": {"cubic_cell_side_angstrom": 14.884, "positions_angstrom": {"Sb": [[5.143, 10.35, 5.67], [13.708, 1.354, 1.524], [4.232, 6.317, 2.057], [6.057, 0.278, 14.204], [1.424, 12.201, 6.972], [2.343, 13.921, 0.233], [9.845, 13.881, 1.396], [13.343, 12.022, 0.335], [8.024, 3.896, 2.291], [9.042, 7.875, 1.546], [5.897, 12.591, 2.447], [12.743, 13.043, 4.052], [1.412, 10.084, 14.092], [11.19, 13.169, 10.611], [10.4, 2.23, 13.87], [1.747, 11.31, 3.037], [9.807, 5.566, 5.136], [0.615, 4.831, 2.203], [10.497, 7.168, 12.771], [6.608, 6.077, 13.434], [8.629, 4.634, 10.272], [1.786, 8.459, 5.669], [2.621, 5.027, 13.218], [8.311, 12.564, 8.191], [1.526, 0.562, 4.567], [1.509, 1.297, 8.592], [13.209, 5.675, 5.054], [8.418, 8.31, 7.95]], "Se": [[2.849, 4.62, 3.503], [0.028, 10.704, 5.359], [3.194, 9.907, 7.444], [5.84, 7.819, 5.5], [4.357, 6.415, 11.894], [14.757, 13.589, 2.414], [6.724, 10.291, 8.116], [3.349, 11.48, 0.729], [11.0, 4.648, 11.328], [14.755, 14.524, 6.325], [14.622, 9.865, 1.24], [8.007, 7.067, 11.043], [7.623, 6.381, 3.222], [0.398, 7.376, 7.935], [9.245, 5.803, 14.64], [7.887, 12.36, 10.866], [3.968, 6.548, 6.197], [3.462, 9.331, 3.576], [8.702, 1.431, 0.786], [11.458, 0.306, 3.156], [14.824, 7.145, 3.56], [0.379, 12.346, 13.27], [10.004, 3.325, 3.902]], "Te": [[3.226, 9.149, 11.334], [2.21, 11.727, 10.652], [2.016, 6.966, 0.346], [3.029, 2.139, 6.415], [12.049, 10.765, 12.845], [9.873, 0.272, 8.825], [14.858, 10.824, 9.301], [11.601, 6.223, 8.791], [3.071, 2.924, 10.449], [4.11, 6.72, 8.816], [10.027, 8.983, 5.676], [4.478, 0.306, 1.792], [1.503, 2.253, 0.581], [10.724, 14.736, 6.238], [7.741, 14.343, 3.797], [0.025, 1.974, 12.874], [7.384, 2.42, 6.347], [7.206, 12.63, 14.787], [6.073, 13.891, 6.963], [12.052, 3.689, 0.848], [5.998, 2.752, 4.011], [11.414, 11.341, 8.454], [6.032, 8.751, 14.753], [4.574, 13.872, 9.247], [8.052, 14.779, 11.705], [7.345, 3.276, 12.405], [14.316, 3.247, 8.654], [13.831, 13.966, 10.077], [14.211, 2.821, 4.036], [5.783, 1.224, 10.514], [3.719, 14.412, 12.744], [5.013, 4.129, 8.864], [9.14, 12.257, 5.092], [0.707, 5.127, 6.712], [12.582, 8.087, 6.788], [11.708, 14.53, 14.041], [12.89, 1.657, 10.693], [0.626, 5.905, 11.323], [7.469, 5.119, 6.789], [13.8, 4.549, 13.54], [5.66, 10.027, 12.334], [11.33, 3.99, 7.137], [10.155, 9.347, 9.935], [7.62, 10.227, 3.505], [14.203, 8.268, 12.178], [9.621, 9.857, 13.848], [11.602, 7.382, 2.576], [12.834, 7.359, 14.642], [11.262, 11.261, 2.299], [3.353, 13.106, 4.726], [5.198, 4.253, 0.408]]}}, "structure_relaxed_by_dft": {"cubic_cell_side_angstrom": 15.121, "positions_angstrom": {"Sb": [[5.171, 10.401, 5.56], [13.992, 1.463, 1.524], [4.324, 6.403, 2.028], [6.256, 0.217, 14.451], [1.237, 12.142, 7.235], [2.491, 14.293, 0.207], [10.207, 14.172, 1.645], [13.655, 12.107, 0.324], [8.345, 3.992, 2.138], [9.296, 8.165, 1.502], [5.986, 13.048, 2.65], [13.254, 13.52, 4.284], [1.782, 10.254, 14.476], [11.37, 13.245, 10.634], [10.608, 2.171, 14.15], [1.736, 11.46, 3.189], [9.863, 5.921, 4.886], [0.696, 4.925, 2.19], [10.813, 7.348, 12.996], [6.809, 6.284, 13.634], [8.964, 4.888, 10.48], [1.634, 8.564, 5.928], [2.712, 5.011, 13.379], [8.151, 12.569, 8.429], [1.567, 0.424, 4.457], [2.221, 0.706, 8.577], [13.37, 5.753, 5.072], [8.472, 8.452, 8.092]], "Se": [[2.917, 4.76, 3.508], [15.002, 10.747, 5.526], [2.996, 10.146, 7.644], [5.886, 7.861, 5.601], [4.522, 6.356, 12.038], [15.084, 13.861, 2.42], [6.647, 10.308, 8.287], [3.373, 11.831, 0.971], [11.247, 4.807, 11.668], [14.783, 14.881, 6.099], [15.006, 9.963, 1.095], [8.211, 7.296, 11.254], [7.906, 6.597, 3.226], [0.338, 7.45, 8.091], [9.438, 6.093, 14.877], [7.312, 12.642, 11.001], [3.986, 6.71, 6.4], [3.425, 9.44, 3.667], [8.879, 1.516, 0.872], [11.818, 0.446, 3.355], [15.0, 7.19, 3.654], [0.76, 12.318, 13.137], [10.227, 3.54, 3.888]], "Te": [[3.245, 8.891, 11.611], [2.107, 11.6, 10.995], [2.174, 7.013, 0.237], [3.209, 1.919, 6.311], [12.454, 10.88, 13.016], [9.936, 0.085, 9.02], [14.728, 11.033, 9.591], [11.671, 6.465, 8.99], [2.501, 3.007, 10.261], [4.238, 6.636, 9.002], [9.992, 9.192, 5.728], [4.478, 0.413, 1.864], [1.537, 2.353, 0.565], [10.88, 14.979, 6.437], [7.776, 14.841, 3.992], [15.011, 1.962, 13.09], [7.526, 2.525, 6.102], [7.357, 12.851, 0.147], [6.086, 14.062, 7.138], [12.253, 3.756, 0.814], [6.179, 3.006, 3.762], [11.777, 11.389, 8.516], [6.069, 8.844, 14.899], [4.553, 14.276, 9.435], [7.98, 14.911, 11.942], [7.594, 3.351, 12.499], [14.263, 3.296, 8.906], [13.969, 14.239, 10.315], [14.572, 2.982, 4.008], [6.226, 1.644, 10.633], [4.011, 14.365, 12.989], [4.791, 3.931, 8.895], [9.268, 12.766, 5.242], [0.503, 5.194, 6.903], [12.493, 8.185, 6.838], [11.829, 14.72, 14.433], [12.934, 1.672, 11.004], [0.67, 5.985, 11.589], [7.842, 5.113, 6.887], [14.053, 4.61, 13.745], [5.628, 10.025, 12.46], [11.797, 3.941, 7.777], [10.232, 9.569, 10.034], [7.583, 10.531, 3.758], [14.393, 8.373, 12.395], [9.958, 10.097, 13.908], [11.788, 7.665, 2.618], [13.147, 7.415, 14.816], [11.606, 11.562, 2.113], [3.224, 13.198, 4.941], [5.416, 4.388, 0.374]]}}, "run_times": ["melt and quench on a learned NEP in LAMMPS, and an anneal on PET-MAD-S 1.6, 6 runs (96 to 102 atoms): 891 to 1,245 s each on 4 vCPUs (AMD EPYC).", "r²SCAN+rVV10 relaxation in VASP, 6 runs (96 to 102 atoms): 844 to 2,745 s each on 16 vCPUs (AMD EPYC, Intel Xeon).", "a step, with no result, 4 runs: 112 to 13,425 s each on 16 vCPUs (AMD EPYC).", "r²SCAN+rVV10 elastic constants in VASP, 6 runs (96 to 102 atoms): 1,264 to 1,963 s each on 16 vCPUs (AMD EPYC, Intel Xeon).", "HSE06 levels in VASP, 4 runs (96 to 102 atoms): 188 to 273 s each on 16 vCPUs (AMD EPYC).", "r²SCAN optical spectrum in VASP, 4 runs (96 to 102 atoms): 709 to 1,176 s each on 16 vCPUs (AMD EPYC)."]}